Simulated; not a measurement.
{"formula": "TlBa5I5", "space_group": "C2/m", "property": "Bader charges", "method": {"name": "r²SCAN+rVV10, with Bader's analysis of the density", "program": "our DFT code", "known_error": "In our tests on over 100 crystals, our DFT code's and VASP's mean charges of an element differed by 0.01 e in the median, and by about 0.3 e at most, in perchlorates, where our DFT code's match a calculation with all the electrons."}, "notes": ["A Bader charge is not an oxidation state: in a salt it's usually smaller, and in an alloy it also counts how the atoms share the space.", "Our own script averages the atoms' charges, and gives any maximum of the density on a bond between two like atoms of a non-metal or metalloid to those atoms.", "Electrons between the atoms, as in an electride, count as an atom's unless the density has a maximum there.", "The values leave out spin–orbit coupling."], "structure": {"cell": {"a": 15.796, "b": 6.996, "c": 10.047, "beta": 109.01}, "sites": [["Tl", "2a", 0, 0, 0], ["Ba", "2b", 0, 0.5, 0], ["Ba", "4i", 0.157, 0, 0.8417], ["Ba", "4i", 0.1553, 0, 0.3175], ["I", "2c", 0, 0, 0.5], ["I", "4i", 0.321, 0, 0.6594], ["I", "4i", 0.3341, 0, 0.1766]], "relaxed_in": "r²SCAN+rVV10", "starting_structure": "a calculated one from the Alexandria database"}, "values": {"mean_charges_e": {"Tl": -2.25, "Ba": 1.3, "I": -0.85}, "mean_basin_volumes_Å3": {"Tl": 65.2, "Ba": 31.9, "I": 57.5}}, "ground_state": {"method": "r²SCAN+rVV10", "program": "our DFT code", "energy_above_hull_meV_per_atom": 23, "magnetic_order": "none"}, "notes_on_the_results": {"notes": ["The basins leave out 2% of the cell, where the density is under 0.001 electrons per bohr³.", "The remaining notes are on the crystal's structure and ground state.", "Spin–orbit coupling takes the ground state's density of states at the Fermi level from 0.21 to 0.26 per eV per atom."]}, "run_times": {"this_property": ["Our DFT code, r²SCAN+rVV10 single point with Bader charges (11 atoms, 200 k-points): 18 s on 16 vCPUs (AMD EPYC)."]}}